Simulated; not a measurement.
{"series": "Loss of OH from MCp2(OH) as a radical, in the gas", "what_changes": "the central atom, M", "about": "These values are gathered from the members' own records, and the series may have further members that aren't given here. A pair of members is compared in the methods that have both. The methods disagree on it if two put it in opposite orders, each by more than any stated margin, and it's otherwise too close to tell if one is within that margin. Signs are counted likewise. A percentage is null where the mean size is within the margin. Agreement between methods doesn't show that they're right.", "quantities": [{"quantity": "the reaction's enthalpy at 298 K, in kJ/mol", "methods_and_checks": ["Single points, in Gaussian bases, on PBE0-D3(BJ) structures, with shared vibrational and spin–orbit terms. CCSD(T) is in a triple-zeta basis, with MP2's correction to quadruple zeta. A member may never have been made. The check that follows covers only the members that are marked as within it. On 30 measured transition metals' bond enthalpies (nearly all to F, Cl or methyl, and none of them to Zr or Hf), ωB97M-V is off by a mean of 18 kJ/mol (4.8%), and passes the marks that were set beforehand."], "members": [{"member": "ScCp2(OH)", "ωB97M-V": 481.0, "PBE0-D3(BJ)": 468.8, "r²SCAN-D4": 482.7, "ωB97M(2)": 497.3, "CCSD(T)": 499.0}, {"member": "YCp2(OH)", "note": "The DFT code warned of YCp2 in CCSD(T) (large singles), so that method's value is less sure.", "ωB97M-V": 535.4, "PBE0-D3(BJ)": 511.5, "r²SCAN-D4": 517.2, "ωB97M(2)": 525.5, "CCSD(T)": 530.4}, {"member": "LaCp2(OH)", "note": "CCSD(T) is unsure for LaCp2, whose T1 diagnostic is 0.070.", "ωB97M-V": 529.0, "PBE0-D3(BJ)": 499.8, "r²SCAN-D4": 503.2, "ωB97M(2)": 517.7, "CCSD(T)": 521.2}], "agreement": {"margin": 4.0, "all methods": {"on_each_member's_sign": {"agree": 3, "disagree": 0}, "on_each_pair's_order": {"agree": 3, "disagree": 0}}, "PBE0-D3(BJ) against ωB97M-V": {"on_each_member's_sign": {"agree": 3, "disagree": 0}, "on_each_pair's_order": {"agree": 3, "disagree": 0}, "mean_difference": -21.8, "mean_absolute_difference_as_percent_of_the_mean_size": 4.2, "mean_absolute_difference_in_changes_between_members_as_percent_of_their_mean_size": 31.3}, "r²SCAN-D4 against ωB97M-V": {"on_each_member's_sign": {"agree": 3, "disagree": 0}, "on_each_pair's_order": {"agree": 3, "disagree": 0}, "mean_difference": -14.1, "mean_absolute_difference_as_percent_of_the_mean_size": 3.0, "mean_absolute_difference_in_changes_between_members_as_percent_of_their_mean_size": 50.6}, "ωB97M(2) against ωB97M-V": {"on_each_member's_sign": {"agree": 3, "disagree": 0}, "on_each_pair's_order": {"agree": 3, "disagree": 0}, "mean_difference": -1.63, "mean_absolute_difference_as_percent_of_the_mean_size": 2.4, "mean_absolute_difference_in_changes_between_members_as_percent_of_their_mean_size": 50.7}, "CCSD(T) against ωB97M-V": {"on_each_member's_sign": {"agree": 3, "disagree": 0}, "on_each_pair's_order": {"agree": 3, "disagree": 0}, "mean_difference": 1.73, "mean_absolute_difference_as_percent_of_the_mean_size": 2.0, "mean_absolute_difference_in_changes_between_members_as_percent_of_their_mean_size": 47.4}}}, {"quantity": "the length of the bond that breaks, in Å", "methods_and_checks": ["Relaxed in PBE0-D3(BJ), in the DFT code. On 33 measured gas-phase bond lengths, PBE0-D3(BJ) is off by a mean of 0.009 Å (0.5%), and passes the marks that were set beforehand."], "members": [{"member": "ScCp2(OH)", "PBE0-D3(BJ)": 1.914}, {"member": "YCp2(OH)", "PBE0-D3(BJ)": 2.019}, {"member": "LaCp2(OH)", "PBE0-D3(BJ)": 2.135}]}]}